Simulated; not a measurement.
{"formula": "KTaO3", "space_group": "Pm-3m", "property": "the optical frequencies, with the atoms that move in each", "method": {"name": "lattice dynamics at Γ, starting from the crystal as relaxed in BEEF-vdW", "program": "VASP 6.6.1", "run_in": "BEEF-vdW", "as_run": ["VASP calculated the vibrations at Γ from displacements in BEEF-vdW, for the relaxed crystal."], "in_general": "The harmonic frequencies at the zone centre of the primitive cell are calculated in the ground state's own method and magnetic order, for a metal or an insulator. They leave out the longitudinal shift, anharmonicity and the rest of the zone, so they can't show that a crystal is stable. Against 15 or more crystals' measurements, r²SCAN's and HSE06's highest frequency was typically 2 or 3% off, more if soft. Our DFT code gives the force constants, or VASP the forces on displaced atoms, from which our own scripts take them. The scripts impose the crystal's symmetry and the acoustic sum rule, and find the modes."}, "notes": ["VASP calculated the vibrations at Γ from displacements in BEEF-vdW, for the relaxed crystal."], "caution": "Some of these results are doubtful; see the notes after them.", "structure": {"cell": {"a": 4.034}, "sites": [["K", "1a", 0, 0, 0], ["Ta", "1b", 0.5, 0.5, 0.5], ["O", "3c", 0, 0.5, 0.5]], "relaxed_in": "BEEF-vdW", "starting_structure": "a measured one from the Crystallography Open Database"}, "values": {"lowest_optical_vibration_at_Γ_in_cm⁻¹": -117, "highest_vibration_at_Γ_without_the_longitudinal_shift_in_cm⁻¹": 496}, "notes_on_the_results": {"notes": ["Optical vibrations at Γ in cm⁻¹, each with the element that has the largest share of its kinetic energy: 117i (×3, 73% O), 181 (×3, 84% K), 272 (×3, 100% O), 496 (×3, 100% O). In a polar crystal these are the transverse frequencies.", "An imaginary frequency means that in BEEF-vdW the crystal would distort along that vibration. Moving the atoms along the vibration at 117i cm⁻¹ would lower the space group to P4mm, R3m or Amm2, or further, depending on how its components are combined.", "With an imaginary vibration, no element's frequency in step with its copies is given, nor the root mean square of all."], "on_the_method": {"caveats": ["An imaginary frequency means that in BEEF-vdW the crystal would distort along that vibration."]}}, "run_times": {"this_calculation": ["VASP, BEEF-vdW forces in one displaced cell for Γ phonons, 4 runs (5 atoms, 256 k-points): 61 to 76 s each on 16 vCPUs (AMD EPYC), summing to 4.5 min."]}}